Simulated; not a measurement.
{"formula": "Mg2Mo3O8", "space_group": "P6_3mc", "property": "point defect", "of": {"defect": "Dy on Mg's site", "site": ["Mg", "2b", "1/3", "2/3", 0.4355]}, "method": {"name": "r²SCAN supercell at one k-point, searched from several starting structures in PBEsol, corrected for its size, and set against HSE06's band edges, with the 4f electrons of Dy held in the core, as many as Dy³⁺ has", "program": "VASP 6.6.1, with our DFT code for the band edges and the permittivity, and pydefect 0.10.1 for the correction", "known_error": "This sort of defect wasn't checked systematically, but donors' levels deeper than 0.1 eV were 0.4 eV from measured ones on average, and anion vacancies' 0.6 eV; any level at which the 4f shell of Dy gains or loses an electron is missing, and so is any charge that needs one; formation energies were 0.5 eV off for Schottky and Frenkel pairs, nearly all in halides, and a like calculation of neutral oxygen vacancies was 0.8 eV off."}, "notes": ["Charges from +1 to −1 were calculated, in a supercell of 78 atoms whose images lie 9.9 Å apart. There, at one mean-value k-point, away from Γ, VASP relaxed nine defect structures with PBEsol, and then, with r²SCAN, the best at each charge that the defect held. A relaxation stops, often at its first step in the second functional, once it is predicted to gain under 4 meV more in the first or 8 meV in the second, and that gain is counted. One that runs out of steps may have up to 50 meV left. The size correction (after Kumagai and Oba) uses a static permittivity of 6.8 to 13.8 by axis. Of two sites it is on the one that is lowest at a charge of +1, by 0.12 eV in PBEsol. Its other charges were started only there, and on another site its levels may differ.", "Only the nearest neighbours are listed, so longer bonds may be left out. In such a compound of Mo, HSE06's gap may be too wide as well as too narrow, and the levels' depths err with it. The edges' error also passes into the formation energies of charged states, and of those with a shallow or localised carrier.", "The remaining notes are on the crystal's structure and ground state.", "The gap in r²SCAN is typically 20 to 30% too narrow, by our tests."], "caution": "Some of these results are doubtful; see the notes after them.", "structure": {"cell": {"a": 5.754, "c": 9.923}, "sites": [["Mg", "2b", "1/3", "2/3", 0], ["Mg", "2b", "1/3", "2/3", 0.4355], ["Mo", "6c", 0.1455, 0.8545, 0.6968], ["O", "2a", 0, 0, 0.0543], ["O", "2b", "1/3", "2/3", 0.8024], ["O", "6c", 0.1674, 0.8326, 0.3138], ["O", "6c", 0.4875, 0.5125, 0.5806]], "relaxed_in": "r²SCAN", "starting_structure": "a measured one from the Crystallography Open Database"}, "values": {"host_band_gap_eV": 2.98, "stable_charges": [1, 0], "further_charges_may_be_stable": true, "transition_levels": [{"charges": "+1/0", "above_valence_band_eV": null, "below_conduction_band_eV": null}], "formation_energy_with_fermi_level_at_valence_band_top_eV": {"+1": -0.74, "0": null}, "formation_energy_with_fermi_level_in_mid_gap_eV": 0.75, "growth_for_these_energies": {"favours_the_defect": "most", "chemical_potentials_from_elements_at_0_K_eV": {"Dy": -5.66, "Mg": -3.4}, "in_equilibrium_with": ["solid MoO₂ from the Materials Project", "solid Dy₅Mo₂O₁₂ from the Materials Project", "solid Dy₄Mo₄O₁₁ from the Materials Project"]}, "unpaired_electrons_outside_4f_shells": {"+1": 0, "0": 1}}, "ground_state": {"method": "r²SCAN", "program": "our DFT code", "energy_above_hull_meV_per_atom": 0, "magnetic_order": "none"}, "notes_on_the_results": {"notes": ["Aligned by the mean electrostatic potential, HSE06's valence-band top lies 0.58 eV below r²SCAN's, and its conduction-band bottom 0.41 eV above r²SCAN's, whose gap is 1.99 eV with the supercell's settings. Unless it is said below, a deep level stays put while those edges move, so its depth changes by that edge's shift.", "It isn't known whether the defect can turn negative.", "At a charge of +1, it has 6 O at 2.15 to 2.23 Å, where Mg had 6 O at 2.05 to 2.11 Å. At a charge of 0 the defect has the localised electron. 27% of its orbital is on one Mo, with 40% in all on two more Mo and 21% in all on three O nearby. The first Mo's 6 bonds to O, of 1.94 to 2.17 Å, lengthen by between 0.00 and 0.04 Å.", "The following capture's numbers are only for information, and aren't settled, since the energy of one of its two charges isn't. At a charge of 0 the defect can capture a hole from the valence-band top, which frees 2.21 eV. The atoms then move, by 0.9 amu^½ Å in mass-weighted distance, and give 0.50 eV to phonons, so the emission peaks at 1.72 eV. Of that relaxation, 0.20 eV is the correction for the cell's size, mostly for the ions' polarisation beyond it. The motion and its forces are only those within the cell. By the forces that set off that motion, the phonons' mean energy is 82 meV, and so the Huang–Rhys factor is 6.1. That makes the band 0.48 eV wide at half its height in the cold, and 0.50 eV at 300 K. The two states' parabolas cross 1.5 eV up, which is the classical barrier to capture without light. Any error in HSE06's gap passes into these energies.", "The 4f electrons of Dy are held in the core, so any band edge, level or trapping that they would bring is left out. At a charge of −1 the extra electrons spread widely from each of the search's usual starting structures that settled in PBEsol, whose conduction band lies too low. So four distorted starting structures were relaxed again at a k-point where that band lies 0.07 eV higher. None gave a settled structure with those electrons localised in the gap. A DX centre isn't ruled out.", "At a charge of 0 the electron is loosely trapped. In our tests such ones came out up to 1.1 eV deeper than in HSE06, so that charge's energy and levels aren't settled.", "These numbers aren't settled, and are only for information. With the Fermi level at the valence-band top, the formation energy came out at 1.47 eV at a charge of 0. A localised carrier's energy is from an orbital of the distorted cell without it, and moves with its band edge from r²SCAN to HSE06. Counted from the valence-band top, the runs put the level (+1/0) at 2.21 eV.", "O₂ is taken as no richer than at 1000 K and 1 bar, and all else is at 0 K. With the Fermi level less than 0.74 eV above the valence-band top its energy is below zero, so it would form until it had pushed the Fermi level back."]}, "run_times": {"this_property": ["Our DFT code, r²SCAN single point (26 atoms, 48 k-points): 14 s on 4 vCPUs (Intel Xeon).", "Our DFT code, HSE06 single point with band energies (26 atoms, 48 k-points, bands at 1 k-point): 59 s on 16 vCPUs (AMD EPYC).", "Our DFT code, r²SCAN single point with band energies (26 atoms, 75 k-points, bands at 4 k-points): 21 s on 4 vCPUs (Intel Xeon).", "Our DFT code, r²SCAN DFPT Γ-point phonons, permittivity and Born charges with their ground state (26 atoms, 75 k-points, further k-points of its own for the field's response): 3.0 min on 16 vCPUs (Intel Xeon).", "pydefect, finite-size charge corrections, 16 runs: 2 to 4 s each on 4 vCPUs, summing to 49 s.", "Its runs, timed or not, include those on the perfect crystal, and any on an element, but not those behind its hull of competing phases."]}}